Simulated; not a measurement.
{"formula": "KCu2H3P2O8F2", "space_group": "C2/m", "property": "electronic permittivity and Born charges", "method": {"name": "HSE06 perturbation theory, with the ions held, on the structure from r²SCAN, in its magnetic order", "program": "dft", "known_error": "In our tests of HSE06 on 15 magnetic insulators, beside four in which it gave no value or didn't finish, the electronic permittivity was typically 6% from the measured one, and no crystal's mean error was much over 10%, except in two compounds of Eu, whose values were 20 and 51% too high, but no tested crystal was molecular or hydrogen-bonded."}, "notes": ["The indices and the reflectance, at normal incidence, hold well below the gap and above the vibrations, and the polarisability is by Clausius and Mossotti's relation. A single permittivity is a mean over directions, and the single index and the reflectance follow from the mean electronic permittivity. The principal indices are listed lowest first, and the birefringence is their spread.", "Tensors have x along a and y in the plane of a and b, and a Born tensor is that of the atom at its site's listed position, with a row for each direction of the field. An element's sites are numbered in the structure's order.", "The remaining notes are on the crystal's structure and ground state.", "r²SCAN can choose the wrong magnetic order, or give one to a crystal that really has none."], "caution": "Some of these results are doubtful; see the notes after them.", "values": {"electronic_permittivity": 2.54, "refractive_index": 1.59, "principal_refractive_indices": [1.55, 1.597, 1.629], "birefringence": 0.08, "reflectance_below_the_gap": 0.052, "electronic_polarisability_Å3_per_formula_unit": 16.1, "electronic_permittivity_tensor": [[2.62, 0, 0.09], [0, 2.55, 0], [0.09, 0, 2.43]], "born_charges_e": [{"site": "K", "mean": 1.25, "tensor": [[1.14, 0, 0.07], [0, 1.2, 0], [0.07, 0, 1.4]]}, {"site": "Cu", "mean": 2.04, "tensor": [[2.13, -0.13, 0.1], [-0.04, 2.24, -0.44], [0.16, -0.13, 1.76]]}, {"site": "H1", "mean": 1.06, "tensor": [[2.4, 0, 0.99], [0, 0.31, 0], [0.57, 0, 0.48]]}, {"site": "H2", "mean": 0.44, "tensor": [[0.37, 0, -0.03], [0, 0.36, 0], [0.02, 0, 0.59]]}, {"site": "P", "mean": 3.45, "tensor": [[3.75, 0, -0.11], [0, 3.39, 0], [0.09, 0, 3.22]]}, {"site": "O1", "mean": -1.34, "tensor": [[-1.97, 0, -0.27], [0, -1.31, 0], [-0.17, 0, -0.75]]}, {"site": "O2", "mean": -1.6, "tensor": [[-2.21, 0, 0.46], [0, -1.29, 0], [0.37, 0, -1.3]]}, {"site": "O3", "mean": -1.53, "tensor": [[-1.56, 0.57, -0.27], [0.54, -1.78, 0.19], [-0.31, 0.22, -1.24]]}, {"site": "F", "mean": -1.09, "tensor": [[-0.73, 0, -0.16], [0, -0.58, 0], [-0.17, 0, -1.97]]}]}, "structure": {"cell": {"a": 9.084, "b": 6.35, "c": 7.827, "beta": 118.35}, "sites": [["K", "2a", 0, 0, 0], ["Cu", "4f", 0.25, 0.25, 0.5], ["H", "2c", 0, 0, 0.5], ["H", "4i", 0.1974, 0, 0.7076], ["P", "4i", 0.4352, 0, 0.2389], ["O", "4i", 0.151, 0, 0.5678], ["O", "4i", 0.3133, 0, 0.3176], ["O", "8j", 0.0357, 0.2988, 0.2717], ["F", "4i", 0.3179, 0, 0.0075]], "relaxed_in": "r²SCAN", "starting_structure": "a calculated one from the Materials Project"}, "ground_state": {"method": "r²SCAN", "program": "dft", "energy_above_hull_meV_per_atom": 5, "magnetic_order": "antiferromagnetic"}, "notes_on_the_results": {"notes": ["Where the gap without exact exchange is narrow or closed, as it is here, HSE06's electronic permittivity can be far off.", "The structure's stability wasn't tested in HSE06. In PBEsol+U a vibration at Γ is imaginary, at 199i cm⁻¹.", "The remaining notes are on the crystal's structure and ground state.", "Without a U, the gap in r²SCAN of a compound with moments on an open d shell can be several times too narrow."]}, "run_times": {"this_property": ["HSE06 single point (18 atoms, 30 k-points, spin-polarised): 4.2 min on 16 vCPUs (Intel Xeon).", "HSE06 DFPT permittivity and Born charges with their ground state (18 atoms, 30 k-points, spin-polarised): 14 min on 16 vCPUs (Intel Xeon).", "Together these used 4.8 vCPU-hours."]}}